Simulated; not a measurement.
{"formula": "CsKBe2Cl6", "space_group": "C2/c", "property": "orbital make-up of the electronic states", "method": {"name": "r²SCAN+rVV10, with Löwdin's projections of the states", "program": "our DFT code", "known_error": "In our tests on 61 crystals, our DFT code and VASP agreed within 0.05 eV on a centre and 1 point on a share nine times in ten, but another choice of orbitals often changes a share by 10 to 60% of itself, and typically moves a centre by 0.1 eV, or by 0.3 for an early metal's d and 0.7 for a metal's p."}, "notes": ["Our DFT code projects the states on free atoms' orbitals, made orthogonal by Löwdin's method, and our own script averages over energy, so counts and shares are approximate.", "A shell's centre is the mean energy of the middle 80% of its filled states, over all its element's atoms, and its marks are the means around their 10% and 90% points. Its count includes its share of the bonds, so a formally empty shell has one too.", "Energies are from the valence-band top, and states are counted down to −17 eV. A shell may have gaps between its marks, so its centre is a mean and needn't be a level. Weight in a distant band can pull a mark far out, and the centre too.", "The shares of the highest filled and the lowest empty state are means over any states that are degenerate with them. Those within 0.3 eV can differ, since a flatter band nearby can outweigh that state.", "The empty d shell of Cs isn't projected on, so the other atoms' shares take in part of that weight.", "These states are calculated without spin–orbit coupling, which would split Cs 5p.", "The remaining notes are on the crystal's structure and ground state.", "The gap of a halide in r²SCAN+rVV10 is typically 25 to 35% too narrow, by our tests."], "caution": "Some of these results are doubtful; see the notes after them.", "structure": {"cell": {"a": 11.078, "b": 13.041, "c": 9.031, "beta": 110.19}, "sites": [["Cs", "4e", 0, 0.1502, 0.25], ["K", "4e", 0, 0.589, 0.25], ["Be", "8f", 0.248, 0.3842, 0.2932], ["Cl", "8f", 0.0894, 0.3877, 0.1172], ["Cl", "8f", 0.1627, 0.2434, 0.6479], ["Cl", "8f", 0.1939, 0.0054, 0.0819]], "relaxed_in": "r²SCAN+rVV10", "starting_structure": "a calculated one from the Alexandria database"}, "values": {"filled_shells": {"Cs 5p": {"electrons_per_atom": 6.0, "centre_eV": -5.72, "lower_mark_eV": -5.8, "upper_mark_eV": -5.5}, "K 3p": {"electrons_per_atom": 6.0, "centre_eV": -11.09, "lower_mark_eV": -11.1, "upper_mark_eV": -11.0}, "Cl 3p": {"electrons_per_atom": 5.5, "centre_eV": -1.27, "lower_mark_eV": -2.9, "upper_mark_eV": -0.3}}, "shares_within_0.3_eV_of_the_valence_band_top_percent": {"Cl 3p": 99, "the rest": 1}, "shares_within_0.3_eV_of_the_conduction_band_bottom_percent": {"Cl 3p": 5, "the rest": 95}, "shares_of_the_highest_filled_state_percent": {"Cl 3p": 100}, "shares_of_the_lowest_empty_state_percent": {"Cl 3p": 2, "the rest": 98}}, "ground_state": {"method": "r²SCAN+rVV10", "program": "our DFT code", "energy_above_hull_meV_per_atom": 66, "magnetic_order": "none"}, "notes_on_the_results": {"notes": ["The highest energy at which Cs 5p holds most of the states is −5.62 eV, and the next band begins 2.05 eV above that. The highest energy at which K 3p holds most of the states is −11.02 eV, and the next band begins 5.25 eV above that.", "The rest of the states lies in shells that aren't named, such as most elements' outer s, or in no orbital, as between the atoms. At the conduction-band bottom it is so large that the named shells are a poor description. Most metals' empty p shells aren't projected on, so their neighbours' counts and shares take in part of that weight."]}, "run_times": {"this_property": ["Our DFT code, r²SCAN+rVV10 single point with density of states (20 atoms, 3×3×3 k-mesh, 7×7×7 k-mesh for the density of states): 57 s on 16 vCPUs (Intel Xeon)."]}}